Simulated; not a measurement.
{"formula": "TiF4", "space_group": "P-1", "property": "effective masses", "method": {"name": "r²SCAN+rVV10 without spin–orbit coupling or phonons, as the bare bands' conductivity masses, averaged over each edge's carriers at 300 K", "program": "The DFT code and BoltzTraP2 26.3.1"}, "notes": ["A carrier's mass is the harmonic mean over directions.", "The distance to the next band is the least at one k-point, among the states within 0.1 eV of the edge.", "Values are capped at 50 mₑ. A heavier mass is only rough, and the interpolation's noise can make it far too light.", "Coordinates of k are in the reciprocal axes of the conventional cell.", "The remaining notes are on the crystal's structure and ground state.", "The gap of a halide in r²SCAN+rVV10 is typically 25 to 35% too narrow, by our tests."], "caution": "Some of these results are doubtful; see the notes after them.", "structure": {"cell": {"a": 4.853, "b": 5.368, "c": 5.739, "alpha": 105.66, "beta": 90.09, "gamma": 115.89}, "sites": [["Ti", "2i", 0.2471, 0.493, 0.3168], ["F", "2i", 0.171, 0.7188, 0.6539], ["F", "2i", 0.218, 0.7438, 0.192], ["F", "2i", 0.2835, 0.2518, 0.0626], ["F", "2i", 0.3303, 0.2854, 0.5469]], "relaxed_in": "r²SCAN+rVV10", "starting_structure": "a calculated one from the Alexandria database"}, "values": {"electron_mass_mₑ": 27, "electron_masses_by_direction_mₑ": {"at 6° from a": 12, "at 16° from c": 50, "at 15° from the normal to the ac plane": "over 50"}, "electron_density_of_states_mass_mₑ": 33, "effective_density_of_conduction_states_at_300_K_per_cm3": 4.8e+21, "conduction_bottom_at": "near k = (0.24, 0.28, −0.32)", "distance_to_the_next_conduction_band_eV": 0.01, "hole_mass_mₑ": 11, "hole_masses_by_direction_mₑ": {"at 5° from c": 5.1, "at 12° from b": 20, "at 6° from the normal to the bc plane": 32}, "hole_density_of_states_mass_mₑ": 15, "effective_density_of_valence_states_at_300_K_per_cm3": 1.5e+21, "valence_top_at": "near k = (0.29, −0.6, 0.02)", "distance_to_the_next_valence_band_eV": 0.01}, "ground_state": {"method": "r²SCAN+rVV10", "program": "dft", "energy_above_hull_meV_per_atom": 31, "magnetic_order": "none"}, "notes_on_the_results": {"notes": ["Electrons, whose edge lies at a point near k = (0.24, 0.28, −0.32): 12.4 mₑ at 6° from a, 49.5 at 16° from c and 110 at 15° from the normal to the ac plane, with a harmonic mean of 27.2. Their density-of-states mass, with all bands and valleys, is 33.2 mₑ. At the edge's own wavevector, the next band lies 0.10 eV higher. Among the states within 0.1 eV of the edge, that vertical distance falls to about 0.01 eV.", "HSE06 puts the conduction bottom at zone-boundary point k = (0, 0.5, 0), so the electrons' masses may differ from these.", "The remaining notes are on the crystal's structure and ground state.", "The crystal lies 31 meV per atom above another structure of this formula, one from our own calculations in space group P-42_1m.", "Another structure of this formula, one from the Materials Project in space group Pnma, lies 22 meV per atom below the crystal."], "on_the_method": {"known_error": "We have no test on bands as narrow as its electrons' and holes', whose masses depend strongly on the functional, and whose real carriers often hop as small polarons."}}, "run_times": {"this_property": ["r²SCAN+rVV10 single point with band energies, 4 runs (10 atoms, 80 k-points): from 8 s (bands at 226 k-points) to 11 s (bands at 311 k-points) on 16 vCPUs (AMD EPYC), summing to 37 s.", "r²SCAN+rVV10 single point with band energies (10 atoms, 80 k-points, bands at 2 k-points): 7 s on 4 vCPUs (AMD EPYC).", "BoltzTraP2, band interpolation and Boltzmann transport (10 atoms, 12 bands, 497 irreducible k-points): 13 s on 4 vCPUs (AMD EPYC).", "Together these used 11 vCPU-minutes."]}}